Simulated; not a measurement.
{"formula": "Co2Ir", "space_group": "P6/mmm", "property": "magnetic ground state among collinear orders", "method": {"name": "r²SCAN", "program": "dft", "known_error": "On metals of V to Ni other than oxides and halides in our tests, it told rightly whether a magnet has a net moment or is an antiferromagnet in 82 of 96, made strong magnets' net moments 14% too large on average, and gave moments to 13 of 22 that have no magnetic order. Its competing phases and elements may have used any of our builds. Put on one zero, their energies agreed within 0.13 meV per atom in nine of ten, but about one magnetic run in fifty ended in another state."}, "notes": ["The moments are spins alone, and a site's is that within a sphere whose radius is about 0.4 of its atom's shortest bond.", "The values with spin–orbit coupling rest on a further run, with no atom moved and the spins started along c. All the others leave it out.", "Moments that are too large can reverse the polarisation's sign, as they do in iron.", "r²SCAN puts the magnetic metals Cr, Fe and Co too low in energy beside many of their compounds, so one that has been made can seem unstable, most of all where that element is among its competing phases.", "In our tests r²SCAN made most magnetic metals' net moments too large, a few by over half. A weak moment can be several times too large, and even a large one may not be real.", "The magnetic orders were compared without spin–orbit coupling, which is strong on Ir, and can change which is lowest."], "caution": "Some of these results are doubtful; see the notes after them.", "values": {"magnetic_order": "ferromagnetic", "kind_of_order_is_decided_in_this_method": true, "net_moment_μB_per_formula_unit": 4.68, "magnetisation_T": 1.49, "site_moments_μB": {"Co": 2.09, "Ir": 0.76}, "spin_polarisation_at_fermi_level_percent": -24, "with_spin_orbit": {"sizes_of_spin_moments_μB": {"Co": 2.07, "Ir": 0.66}, "net_spin_moment_μB_per_formula_unit": 4.55}, "without_it_on_the_same_k_points": {"sizes_of_spin_moments_μB": {"Co": 2.08, "Ir": 0.76}, "net_spin_moment_μB_per_formula_unit": 4.67}, "list_of_orders": [{"order": "parallel spins", "energy_meV_per_magnetic_atom": 0}, {"order": "spins opposed in none of the Co–Co pairs at 2.34 Å and all at 2.58 Å (no moment on Ir)", "energy_meV_per_magnetic_atom": 99}, {"order": "spins opposed in 1/3 of the Co–Co pairs at 2.34 Å and none at 2.58 Å (no moment on Ir)", "energy_meV_per_magnetic_atom": 175}, {"order": "spins opposed in 2/3 of the Co–Co pairs at 2.34 Å and all at 2.58 Å (no moment on Ir)", "energy_meV_per_magnetic_atom": 275}, {"order": "spins opposed in all of the Co–Co pairs at 2.34 Å and none at 2.58 Å (no moment on Ir)", "energy_meV_per_magnetic_atom": 335}]}, "structure": {"cell": {"a": 4.048, "c": 2.585}, "sites": [["Co", "2c", "1/3", "2/3", 0], ["Ir", "1b", 0, 0, 0.5]], "relaxed_in": "r²SCAN", "starting_structure": "a calculated one from the Alexandria database"}, "ground_state": {"method": "r²SCAN", "program": "dft", "energy_above_hull_meV_per_atom": 44}, "notes_on_the_results": {"notes": ["By their coarse meshes of k-points, the list's energies can be several meV off.", "The polarisation is averaged over about 0.1 eV, and is negative since it favours the minority spin.", "Another structure of this formula, one from Alexandria in space group Cm, lies 22 meV per atom below the crystal.", "This is the lowest state found from 11 collinear starts. The list's distances and energies, per Co, are from rougher runs with fewer k-points, on the structure relaxed from parallel spins. With the two compared states relaxed and with the full k-points, the best other state lies 94 meV per Co higher. The list leaves out further states, from +305 up.", "Spin–orbit coupling takes the ground state's density of states at the Fermi level from 0.61 to 0.74 per eV per atom."]}}